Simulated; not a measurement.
{"conductor": "Re (hcp)", "space_group": "P6_3/mmc (194)", "shape": "a free-standing (10-10) film with both faces ending in Re that, as cut, lies 0.80 Å above the next layer", "atoms_in_the_bare_cut's_repeat": "Re16", "nominal_thickness_nm_at_r²SCAN's_lattice": 1.91, "series": ["The (10-10) films of Re (hcp) with both faces ending in Re that, as cut, lies 0.80 Å above the next layer", "Conductors' bare films of about 1.8 nm in thickness"], "about": "The ballistic conductance counts the channels that are open along the current, with the atoms at rest. It's the most that this perfect periodic structure could pass, with ideal contacts, and isn't a resistivity: a real line conducts far less once it's longer than a mean free path, and roughness can scatter its surface's states most.", "method": "Plane-wave PAW DFT in VASP, in r²SCAN, PBEsol, RPBE and PBEsol+SOC, at 450 eV, with the datasets Re, about 15 Å of vacuum and no dipole correction. The structure is r²SCAN's, and in PBEsol and RPBE it's scaled evenly to that method's own bulk volume, without being relaxed again. PBEsol+SOC adds spin–orbit coupling to PBEsol's converged potential, without further self-consistency. The self-consistent run, which gives the work function, has a Gaussian smearing of 0.06 eV, and k-points that span 60 Å or more. In its fixed potential we took the bands and their slopes at 187 k-points in r²SCAN. Our own script then continued each level linearly across its cell of that mesh, found the chemical potential at 300 K, and averaged the number of open channels over the electrons' energies. The bulk's values are calculated likewise, along the same direction. The nominal thickness is that of a layer that holds the conductor's atoms at the bulk's mean volume for an atom. The excess energy is at 0 K, over as much of the bulk crystal as its atoms make. 1 fΩ m² is 10⁻¹⁵ Ω m², and one quantum is 77.5 µS.", "structure_found_by": "It's a flat cut through the crystal. It keeps r²SCAN's bulk lattice along its plane, in the shortest repeat. PBEsol relaxed all its atoms, both as cut and from a shaken start with no symmetry. The shaken one ended no lower, to within 6 meV, so r²SCAN then relaxed the other. Longer repeats and other packings weren't searched, so it needn't be the lowest form, and a real film might reconstruct or break up. r²SCAN's relaxation has 0.1 eV of smearing, and k-points that span 40 Å or more. With those it also tried a start with parallel moments and one with mixed signs. No moment of 0.1 μB stayed that lowers the cell by 3 meV, so the final runs start with no spin.", "tests": "Our sums gave free electrons' exact conductance within 1% in one, two and three dimensions, but they can miscount at a node or a small gap, usually upwards, unless the mesh there is very fine. Several metals' bulk conductances are within about 1% of those that a second code, our DFT code, gave by another method, and CoSi's and CuAl2's within 3%. A finer mesh moved most tested bulks' by at most about 1%. In seven films, of Cu, Ru, Mo, NiAl, MoP, CoSi and NbAs, a cutoff of 600 eV, 5 Å more vacuum, denser k-points or a finer mesh for the bands moved r²SCAN's conductance by at most 1.1%, its excess energy by 0.4% and its work function by 0.03 eV (0.7%). ", "lab_check": "The conductance hasn't been checked against measurements. The work functions missed our check, on 24 clean faces of ten elements, in films of 1.5 nm or more, against Derry, Kern and Worth's recommended values (as arXiv:1902.07811 quotes them). On average r²SCAN's were 0.28 eV (5.9%) off, PBEsol's 0.20 eV (4.2%) and RPBE's 0.41 eV (8.7%), mostly too low, where our mark was 5%. Their changes between faces were 38 to 43% off, against a mark of 35%, though about 89% had the right sign.", "results": {"r²SCAN": {"ballistic_conductance_along": {"[1-210]": {"in_quanta_of_2e2_over_h_per_nm_of_width": 25.1, "per_area_of_the_cross_section_per_fOhm_m2": 1.02, "the_bulk's_per_fOhm_m2": 1.11, "over_the_bulk's": 0.914, "quanta_with_the_chemical_potential_shifted_by_eV": {"-0.2": 25.4, "-0.1": 25.7, "+0.1": 25.8, "+0.2": 26.0}, "conductivity_over_the_bulk's_if_all_states_had_one_lifetime": 0.73}, "[0001]": {"in_quanta_of_2e2_over_h_per_nm_of_width": 25.8, "per_area_of_the_cross_section_per_fOhm_m2": 1.04, "the_bulk's_per_fOhm_m2": 1.51, "over_the_bulk's": 0.691, "quanta_with_the_chemical_potential_shifted_by_eV": {"-0.2": 28.3, "-0.1": 27.7, "+0.1": 25.2, "+0.2": 24.9}, "conductivity_over_the_bulk's_if_all_states_had_one_lifetime": 0.48}}, "density_of_states_at_the_chemical_potential_per_eV_and_atom_of_the_conductor": 0.763, "the_bulk's_density_of_states": 0.708, "work_function_eV": 4.71, "excess_energy_eV_per_atom": 0.296, "excess_energy_per_nominal_surface_J_m2": 3.08}, "PBEsol": {"lengths_scaled_by": 0.9967, "ballistic_conductance_along": {"[1-210]": {"in_quanta_of_2e2_over_h_per_nm_of_width": 25.7, "per_area_of_the_cross_section_per_fOhm_m2": 1.04, "the_bulk's_per_fOhm_m2": 1.16, "over_the_bulk's": 0.903, "quanta_with_the_chemical_potential_shifted_by_eV": {"-0.2": 26.8, "-0.1": 26.5, "+0.1": 26.2, "+0.2": 26.6}, "conductivity_over_the_bulk's_if_all_states_had_one_lifetime": 0.733}, "[0001]": {"in_quanta_of_2e2_over_h_per_nm_of_width": 26.4, "per_area_of_the_cross_section_per_fOhm_m2": 1.07, "the_bulk's_per_fOhm_m2": 1.54, "over_the_bulk's": 0.7, "quanta_with_the_chemical_potential_shifted_by_eV": {"-0.2": 29.0, "-0.1": 28.2, "+0.1": 25.8, "+0.2": 25.7}, "conductivity_over_the_bulk's_if_all_states_had_one_lifetime": 0.484}}, "density_of_states_at_the_chemical_potential_per_eV_and_atom_of_the_conductor": 0.804, "the_bulk's_density_of_states": 0.742, "work_function_eV": 4.8, "excess_energy_eV_per_atom": 0.312, "excess_energy_per_nominal_surface_J_m2": 3.27}, "RPBE": {"lengths_scaled_by": 1.0086, "ballistic_conductance_along": {"[1-210]": {"in_quanta_of_2e2_over_h_per_nm_of_width": 24.9, "per_area_of_the_cross_section_per_fOhm_m2": 1.0, "the_bulk's_per_fOhm_m2": 1.1, "over_the_bulk's": 0.911, "quanta_with_the_chemical_potential_shifted_by_eV": {"-0.2": 26.1, "-0.1": 25.9, "+0.1": 25.4, "+0.2": 25.8}, "conductivity_over_the_bulk's_if_all_states_had_one_lifetime": 0.734}, "[0001]": {"in_quanta_of_2e2_over_h_per_nm_of_width": 25.8, "per_area_of_the_cross_section_per_fOhm_m2": 1.04, "the_bulk's_per_fOhm_m2": 1.49, "over_the_bulk's": 0.694, "quanta_with_the_chemical_potential_shifted_by_eV": {"-0.2": 28.1, "-0.1": 28.3, "+0.1": 26.0, "+0.2": 25.6}, "conductivity_over_the_bulk's_if_all_states_had_one_lifetime": 0.483}}, "density_of_states_at_the_chemical_potential_per_eV_and_atom_of_the_conductor": 0.836, "the_bulk's_density_of_states": 0.775, "work_function_eV": 4.56, "excess_energy_eV_per_atom": 0.265, "excess_energy_per_nominal_surface_J_m2": 2.71}, "PBEsol+SOC": {"lengths_scaled_by": 0.9967, "ballistic_conductance_along": {"[1-210]": {"in_quanta_of_2e2_over_h_per_nm_of_width": 21.3, "per_area_of_the_cross_section_per_fOhm_m2": 0.868, "the_bulk's_per_fOhm_m2": 0.973, "over_the_bulk's": 0.892, "quanta_with_the_chemical_potential_shifted_by_eV": {"-0.2": 23.4, "-0.1": 21.7, "+0.1": 22.1, "+0.2": 22.1}, "conductivity_over_the_bulk's_if_all_states_had_one_lifetime": 0.705}, "[0001]": {"in_quanta_of_2e2_over_h_per_nm_of_width": 19.6, "per_area_of_the_cross_section_per_fOhm_m2": 0.796, "the_bulk's_per_fOhm_m2": 0.994, "over_the_bulk's": 0.8, "quanta_with_the_chemical_potential_shifted_by_eV": {"-0.2": 22.7, "-0.1": 21.0, "+0.1": 19.7, "+0.2": 18.9}, "conductivity_over_the_bulk's_if_all_states_had_one_lifetime": 0.491}}, "density_of_states_at_the_chemical_potential_per_eV_and_atom_of_the_conductor": 0.763, "the_bulk's_density_of_states": 0.667}}, "agreement_on_the_conductance_per_area": {"[1-210]": {"range_across_methods_as_percent_of_their_mean": 18, "it_is": "below the bulk's in every method"}, "[0001]": {"range_across_methods_as_percent_of_their_mean": 28, "it_is": "below the bulk's in every method"}}, "inside_the_film": {"about": "In r²SCAN. The shares of the conductance along [1-210] weigh each state by its projections on the atoms' spheres, which favour d orbitals.", "layers": 16, "spacings_of_the_top_layers_in_the_bulk_and_here_A": [[0.796, 0.667], [1.592, 1.59], [0.796, 0.783]], "percent_of_the_conductance_by_layer_from_the_top": [["Re", 9.1], ["Re", 6.4], ["Re", 6.8], ["Re", 5.1], ["Re", 5.6], ["Re", 5.5], ["Re", 6.0], ["Re", 5.6], ["Re", 5.6], ["Re", 6.0], ["Re", 5.5], ["Re", 5.6], ["Re", 5.1], ["Re", 6.8], ["Re", 6.4], ["Re", 9.1]]}, "structure_in_r²SCAN": {"repeat_A": [[2.7583, 0.0, 0.0], [0.0, 4.462, 0.0]], "currents'_directions": {"[1-210]": [1.0, 0.0, 0.0], "[0001]": [0.0, 1.0, 0.0]}, "atoms_A": [["Re", 0.0, 3.346, 7.615], ["Re", 1.379, 1.115, 8.282], ["Re", 1.379, 3.346, 9.872], ["Re", 0.0, 1.115, 10.655], ["Re", 0.0, 3.346, 12.27], ["Re", 1.379, 1.115, 13.061], ["Re", 1.379, 3.346, 14.658], ["Re", 0.0, 1.115, 15.457], ["Re", 0.0, 3.346, 17.043], ["Re", 1.379, 1.115, 17.842], ["Re", 1.379, 3.346, 19.439], ["Re", 0.0, 1.115, 20.23], ["Re", 0.0, 3.346, 21.845], ["Re", 1.379, 1.115, 22.628], ["Re", 1.379, 3.346, 24.218], ["Re", 0.0, 1.115, 24.885]]}, "run_times": ["r²SCAN relaxation of a bulk crystal, in VASP, 2 runs (2 atoms): 23 to 32 s each on 16 vCPUs (AMD EPYC).", "r²SCAN bands of a bulk crystal, in VASP (2 atoms): 216 s on 16 vCPUs (AMD EPYC).", "PBEsol relaxation of a bulk crystal, in VASP, 2 runs (2 atoms): 10 to 29 s each on 16 vCPUs (AMD EPYC).", "PBEsol bands of a bulk crystal, in VASP (2 atoms): 91 s on 16 vCPUs (Intel Xeon).", "RPBE relaxation of a bulk crystal, in VASP, 2 runs (2 atoms): 10 to 31 s each on 16 vCPUs (AMD EPYC, Intel Xeon).", "RPBE bands of a bulk crystal, in VASP (2 atoms): 67 s on 16 vCPUs (AMD EPYC).", "PBEsol bands with spin–orbit coupling of a bulk crystal, in VASP (2 atoms): 320 s on 16 vCPUs (Intel Xeon).", "PBEsol relaxation of a film, in VASP, 2 runs (16 atoms): 514 to 1,601 s each on 16 vCPUs (AMD EPYC).", "r²SCAN relaxation of a film, in VASP (16 atoms): 1,541 s on 16 vCPUs (Intel Xeon).", "r²SCAN single point of a film, in VASP, 2 runs (16 atoms): 1,740 to 4,055 s each on 16 vCPUs (AMD EPYC).", "r²SCAN bands of a film, in VASP (16 atoms): 5,009 s on 16 vCPUs (AMD EPYC).", "r²SCAN single point of a bulk crystal, in VASP (2 atoms): 50 s on 16 vCPUs (Intel Xeon).", "PBEsol bands of a film, in VASP (16 atoms): 2,286 s on 16 vCPUs (AMD EPYC).", "PBEsol single point of a bulk crystal, in VASP (2 atoms): 57 s on 16 vCPUs (AMD EPYC).", "RPBE bands of a film, in VASP (16 atoms): 1,645 s on 16 vCPUs (AMD EPYC).", "RPBE single point of a bulk crystal, in VASP (2 atoms): 52 s on 16 vCPUs (AMD EPYC).", "PBEsol bands with spin–orbit coupling of a film, in VASP (16 atoms): 8,259 s on 16 vCPUs (AMD EPYC)."]}